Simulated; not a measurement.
{"formula": "Co3NbO8", "space_group": "Cc", "property": "refractive index and optical absorption", "method": {"name": "r²SCAN+U by independent particles, moved to HSE06's gap, without excitons, local fields, phonons or spin–orbit coupling", "program": "dft", "known_error": "We have no test on magnets, and in our tests on 54 other crystals with direct gaps over 1.2 eV, it missed the refractive index measured below the gap by 3% on average."}, "notes": ["In a magnet one shift for all transitions is crude, and those within an ion's own shell, which colour many such crystals, are missing.", "The onsets share the error of HSE06's gap. In our tests on 44 magnetic insulators of 3d metals, HSE06 missed the measured gap, mostly an edge of absorption, by 0.7 eV on average, and was usually too wide.", "Coordinates of k are in the reciprocal axes of the conventional cell.", "The remaining notes are on the crystal's structure and ground state.", "In our tests on oxides, the gap in r²SCAN with a U missed measured ones by 0.5 eV on average, and was about as often too wide as too narrow.", "r²SCAN+U can choose the wrong magnetic order, or give one to a crystal that really has none."], "values": {"refractive_index_at_long_wavelengths": 2.7, "electronic_permittivity": 7.28, "refractive_index_at_589_nm": 3.09, "refractive_index_at_589_nm_by_polarisation": {"at 21° from c": 2.87, "at 21° from a": 3.08, "along b": 3.3}, "birefringence_at_long_wavelengths": 0.255, "birefringence_at_589_nm": 0.43, "abbe_number": null, "onset_of_direct_absorption_at_1_per_μm_eV": 2.28, "onset_above_band_gap_eV": 0.05, "onset_of_direct_absorption_at_10_per_μm_eV": 2.59, "direct_absorption_at_589_nm_per_μm": 0, "efficiency_of_an_ideal_solar_cell_0.5_μm_thick_by_direct_absorption_percent": 16.5}, "structure": {"cell": {"a": 5.659, "b": 9.698, "c": 9.093, "beta": 90.23}, "sites": [["Co", "4a", 0, 0.087, 0], ["Co", "4a", 0.0051, 0.4129, 0.5001], ["Co", "4a", 0.2516, 0.1656, 0.5022], ["Nb", "4a", 0.2451, 0.337, 0.7834], ["O", "4a", 0.0057, 0.0781, 0.3878], ["O", "4a", 0.0333, 0.2542, 0.6194], ["O", "4a", 0.2491, 0.1661, 0.8884], ["O", "4a", 0.2515, 0.3274, 0.3965], ["O", "4a", 0.2537, 0.0001, 0.5994], ["O", "4a", 0.2595, 0.481, 0.6147], ["O", "4a", 0.4788, 0.2575, 0.6152], ["O", "4a", 0.496, 0.0799, 0.3845]], "relaxed_in": "r²SCAN+U (U = 2.3 eV on Co)", "starting_structure": "a calculated one from the Materials Project"}, "ground_state": {"method": "r²SCAN+U", "program": "dft", "energy_above_hull_meV_per_atom": 164, "magnetic_order": "antiferromagnetic"}, "notes_on_the_results": {"notes": ["Every transition is moved up by 0.93 eV, which makes the least direct gap 2.24 eV, as in HSE06. That is also its band gap, to within 0.02 eV.", "The transition across r²SCAN+U's least direct gap, at the zone-boundary point k = (0.5, 0.5, 0), is weak: its Kane energy 2|p|²/m is 0.02 eV, as a mean over polarisations. No transition at that point up to 3.0 eV higher has a mean Kane energy of 1 eV.", "Some polarisation reaches 1 per μm at 2.25 eV, and at 2.39 eV all of them do, a spread of 0.15 eV. The first polarisation lies along b and the last at 6° from c, 90° apart.", "Up to 9 eV, the mean ε₂, smoothed by 0.1 eV, has a peak of 7.7 at 5.6 eV.", "The mean index rises by 0.4333 from 656 to 486 nm, for an Abbe number of 4.8, which doesn't count, since the crystal absorbs at or near those wavelengths.", "Sunlight (AM1.5G) offers 10.1 mA/cm² above the band gap of 2.23 eV, of which a film 500 nm thick on a mirror, with no reflection at its front, absorbs 9.3. With only the radiative loss of a perfect absorber with that gap, a film's efficiency would be 16.5%."]}, "run_times": {"this_property": ["HSE06 single point with band energies (24 atoms, 30 k-points, bands at 6 k-points, spin-polarised): 2.3 min on 16 vCPUs (AMD EPYC).", "r²SCAN+U single point with independent-particle optics (24 atoms, 168 k-points, 84-point k-mesh for the optics, 212 bands, k·p interpolation between the k-points, spin-polarised): 4.0 min on 16 vCPUs (AMD EPYC).", "r²SCAN+U single point with independent-particle optics (24 atoms, 168 k-points, 1 k-point for the optics, 70 empty bands, spin-polarised): 6.0 min on 16 vCPUs (AMD EPYC).", "Together these used 3.3 vCPU-hours."]}}